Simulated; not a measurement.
{"formula": "RbScTi2O6", "space_group": "C2/c", "property": "effective masses", "method": {"name": "r²SCAN without spin–orbit coupling or phonons, as the bare bands' conductivity masses, averaged over each edge's carriers at 300 K", "program": "The DFT code and BoltzTraP2 26.3.1", "known_error": "We have no test on bands as narrow as its holes', whose masses depend strongly on the functional, and whose real carriers often hop as small polarons, while in our tests the electrons' masses of 12 semiconductors were 8% off HSE06's."}, "notes": ["A carrier's mass is the harmonic mean over directions.", "The distance to the next band is the least at one k-point, among the states within 0.1 eV of the edge.", "Coordinates of k are in the reciprocal axes of the conventional cell.", "The remaining notes are on the crystal's structure and ground state.", "In a wide-gap oxide of Ti, V, Nb, Ta, Mo or W, the gap in r²SCAN is typically 0 to 15% below the measured edge of absorption, by our tests."], "caution": "Some of these results are doubtful; see the notes after them.", "structure": {"cell": {"a": 9.254, "b": 12.059, "c": 6.395, "beta": 111.86}, "sites": [["Rb", "4e", 0, 0.1041, 0.25], ["Sc", "4e", 0, 0.7921, 0.25], ["Ti", "8f", 0.139, 0.4255, 0.1569], ["O", "8f", 0.0737, 0.2923, 0.0338], ["O", "8f", 0.1178, 0.4678, 0.4371], ["O", "8f", 0.1532, 0.0982, 0.7296]], "relaxed_in": "r²SCAN", "starting_structure": "a calculated one from the Alexandria database"}, "values": {"electron_mass_mₑ": 2.5, "electron_masses_by_direction_mₑ": {"along b": 2.1, "at 9° from the normal to the bc plane": 2.2, "at 9° from c": 3.4}, "electron_density_of_states_mass_mₑ": 3.1, "effective_density_of_conduction_states_at_300_K_per_cm3": 1.4e+20, "conduction_bottom_at": "near k = (0.04, 1, −0.08)", "distance_to_the_next_conduction_band_eV": 0.5, "hole_mass_mₑ": 5.0, "hole_masses_by_direction_mₑ": {"at 6° from the normal to the bc plane": 2.7, "along b": 7.5, "at 6° from c": 10}, "hole_density_of_states_mass_mₑ": 6.6, "effective_density_of_valence_states_at_300_K_per_cm3": 4.3e+20, "valence_top_at": "near k = (0.02, 1, −0.27)", "distance_to_the_next_valence_band_eV": 0.0}, "ground_state": {"method": "r²SCAN", "program": "dft", "energy_above_hull_meV_per_atom": 123, "magnetic_order": "none"}, "notes_on_the_results": {"notes": ["A check of the slopes at some points suggests that the interpolation makes the holes about 11% too heavy."]}, "run_times": {"this_property": ["r²SCAN single point with band energies, 5 runs (20 atoms, 36 k-points): from 10 s (bands at 54 k-points) to 75 s (bands at 285 k-points) on 16 vCPUs (Intel Xeon), summing to 3.1 min.", "r²SCAN single point with band energies, 2 runs (20 atoms, 36 k-points): 19 s (bands at 2 k-points) and 52 s (bands at 19 k-points) on 4 vCPUs (Intel Xeon).", "BoltzTraP2, band interpolation and Boltzmann transport (20 atoms, 9 bands, 592 irreducible k-points): 33 s on 4 vCPUs (AMD EPYC).", "Together these used 57 vCPU-minutes."]}}